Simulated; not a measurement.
{"film": "amorphous In–Ga oxide (In:Ga = 3:1)", "defect": "a proton", "series": "Protons in whole cells of amorphous In–Ga–Zn oxides, from film to film", "method": "Plane-wave PAW DFT in our DFT code, at the one k-point (¼, ¼, ¼) and at the film's own fixed lattice. r²SCAN found the structures, with the middle of a smooth cutoff at 330 eV in the searches and then at 540 eV. HSE06, DD-PBE0 and HISS are single points at those structures, at 510 eV. DD-PBE0 has 1/ε∞ = 0.255 of exact exchange, by the film's calculated ε∞, and HISS is a double range-separated hybrid. An even number of electrons was relaxed without spin, and then tested for a lower magnetic state in r²SCAN, but not in the hybrids. \"HSE06, relaxed\" has each structure converged again in HSE06. The search alone was at the k-point (½, ½, ½). A site is named by the metals about its O in the perfect film. The proton was relaxed from three starts on every O, and from more on the lower ones, with no anneal of the film. The hydride was relaxed in holes throughout the cell, and again about the lowest. A minimum or a hop wasn't kept if its atoms that move over 0.5 Å are 20 or more, and form a chain across the cell, and so join their own images. A glass can relax for good when it's disturbed. So at low or limiting minima the defect was undone and the film relaxed, and any gain of over 0.05 eV was added back there, and at each minimum that is nearer to that film than to the first. That test can miss a gain, so a low site may still owe some of its depth to one. It can also find a gain that a form hadn't taken, which puts that form too high. At −1, H was also searched throughout the cell as a hydroxyl beside two electrons that metals trap, mostly by drawing two metals together as the O between them made way. That search was at (¼, ¼, ¼), and passed over any form whose undoing left the glass itself lower. Each such form has its own correction for images. It had no hops, so how fast it arises is unknown. The table's energies are r²SCAN single points at 540 eV on the search's structures. An O's lowest minimum may also be one that the search for hops came upon, and the low sites were searched hardest. The cell's lowest were relaxed again at 540 eV. A linear fit of ours, of the hybrids' energies to interatomic distances, then picked any further minima of charge +1 that a hybrid might put under the lowest, and up to three of those were converged too. One was passed over if it lay in another relaxed film, or if its own or a neighbour's undoing showed a gain in r²SCAN, or by that fit one of over half its depth in a hybrid. No value is the fit's. A formation energy has the Fermi level at the same method's conduction edge, with the atoms at rest, counts O from ½O₂ and H from ½H₂, and has Kumagai and Oba's correction for a charge's images, as the mean over the cell's converged structures at that charge. The level is the Fermi level at which the lowest forms that were found at the two charges tie, wherever they lie in the cell. It's counted from that edge, so one in the gap is negative. Lengths, charges and harmonic wavenumbers are r²SCAN's. In, Ga and Zn count as bonded to O within 2.65, 2.35 and 2.5 Å, and to H within 2.45, 2.2 and 2.25. A bond to O is broken or made if it passes that by 0.15 Å on both sides.", "film's_making": "The film is modelled by 8 cubic, periodic and stoichiometric cells of 180 atoms, with no surface and no hydrogen of their own. A learned potential cooled each from a melt, at 10 K/ps from 1,900 to 700 K, at no pressure. r²SCAN relaxed the cells to zero pressure, though a cube keeps a shear stress of about 1 GPa, and aged them: it put a vacancy (neutral, and +2) or a proton at each O, or a hydride beside each metal atom, relaxed, undid that and relaxed again, and kept any form that was over 0.04 eV lower with no O–O or metal–metal bond. A wider search can still find lower ones. A sputtered or ALD film isn't made so, and its structure may differ.", "known_errors": "In six cells of different compositions, r²SCAN's search for the proton went on with more starts at every O and about 70% more hops, which lowered the lowest site in one, by 0.06 eV. An anneal by a learned potential, of 32 ps at up to 900 K, then led to a deeper site in two, by 0.12 and 0.18 eV (9 and 15% of the long-range barrier), or in all six, by up to 0.5, if changes that span the cell count. None of those cells was of lowered density. Some of a site's depth in a hybrid may be a gain of the film's that r²SCAN lacks. The remaining tests were of defects at single sites in such films. Forms in five compositions were relaxed again in cells eight times as large, in r²SCAN at the lower cutoff and with no new search. Some bare vacancies then gave their electrons to the band, and fell by 0.4 to 1.5 eV (30% of r²SCAN's gap or more), so the small cell can hold forms that a film wouldn't. They were all three neutral ones whose filled level lay within 0.3 eV of the conduction edge, three of 13 from there to 0.7, and seven of nine at +1 within 0.6, but none of 13 deeper forms. With electrons kept at the defect, 39 levels moved by 0.05 eV (root mean square; 4% of that gap), and 81 formation energies by 0.06, but 20 others, in which more than five atoms move over 0.5 Å, by 0.18 (15%). At the same structures, 16 r²SCAN levels differed in VASP by 0.04 eV, and 40 formation energies by 0.07 (root mean squares; 3 and 5% of the gap). From each method's conduction edge, 29 levels lay on average 0.57 eV higher in r²SCAN than in the RPA with G₀W₀'s edge, and 0.40 higher in HSE06 (19 and 14% of G₀W₀'s gap). DD-PBE0's and HISS's differed from the RPA's by 2 and 5% of it (root mean squares), though their gaps are 17% wider. Those tests were made before the hydroxyl was searched at −1. With about twice the starts its energy stayed within 0.05 eV at 17 of 24 sites, fell at six, by up to 0.3 eV (about 25% of r²SCAN's gap), and rose at one, by 0.4. A site then also starts from the whole cell's other minima, which lowered about one in eight, by a median of 0.3 eV and up to 1.2. Others may be missed by as much. In cells eight times as large, 20 forms with two electrons trapped beside one H were relaxed again too. Five of the nine whose filled level lay over r²SCAN's conduction edge or within 0.3 eV of it gave them to the band, but none of 11 deeper ones. With their electrons kept, their levels moved by 0.05 eV (root mean square; 3% of r²SCAN's gap). With the hydroxyl, 13 r²SCAN levels differed in VASP by 0.02 eV (2% of the gap), and 11 lay on average 0.57 eV over the RPA's, HSE06's 0.36 over, DD-PBE0's 0.04 under and HISS's 0.06 over (19, 12, 1 and 2% of G₀W₀'s gap). The correction for images puts its whole charge at the H, which by a model of two point charges lowers its level by about 0.02 eV.", "lab_check": "We found no measured thermodynamic level or formation energy of this defect in an amorphous film, so those and their trends with composition are unchecked. r²SCAN and HSE06 make H a shallow donor in crystalline ZnO, In₂O₃ and β-Ga₂O₃, as H or muonium is observed to be, while DD-PBE0 and HISS put its (+1/−1) level 0.3 eV under β-Ga₂O₃'s conduction edge. In dense amorphous InGaZnO₄ each method makes the lowest H⁺ stabler than the lowest H⁻ up to the conduction edge, in all eight cells, and in HSE06 no neutral atom was stable at any of 58 sites, as measured carriers and muons imply. A hydroxyl beside two trapped electrons, which was searched after that check, is stabler than the cell's lowest H⁺ at the edge in one of them in DD-PBE0 and HISS, and in none in r²SCAN or HSE06. With no bar set, H⁻'s filled level there (at the 50 or so sites where it stood out from the valence band) was on average 27% shallower in HSE06 than a measured state that grows with H but may be OH's, and 3 to 6% deeper in HISS and DD-PBE0. Five of hydrogen's harmonic wavenumbers in crystalline ZnO and In₂O₃ were 5.3% from measured ones in r²SCAN (root mean square, with the stretches' anharmonicity taken out), which just misses our bar of 5%. HSE06's gap of amorphous InGaZnO₄ is 21% under measured ones, and DD-PBE0's and HISS's are 8 to 9% over.", "cell": {"name": "cell 4", "atoms": "In54 Ga18 O108", "side_Å": 13.26, "film's_density_g/cm³": 6.51, "defects_per_cm³": "4e+20"}, "table_in_r²SCAN": {"columns": "the O and its metals; and at its lowest minimum, H's distances to that O and to the next in Å, the furthest move of an atom of the film in Å, and the energy. Energies are in eV, over the table's lowest.", "rows": ["72 In2Ga2 1.036 1.54 0.6 1.16", "73 In4 0.981 2.26 0.8 0.54", "74 In3 1.019 1.55 0.5 0.65", "75 In4 0.977 1.96 1.1 1.16", "76 In4 0.977 1.96 0.4 0.70", "77 In3Ga 1.009 1.72 1.0 0.68", "78 In3 1.012 1.62 0.7 0.59", "79 In2Ga 1.016 1.65 0.4 0.69", "80 In2Ga 0.992 1.59 1.0 0.46", "81 In4 0.971 2.31 0.4 1.00", "82 In3Ga 0.976 1.87 0.6 0.94", "83 In2Ga 0.981 1.75 0.9 0.19", "84 In3 1.003 1.66 0.2 0.52", "85 InGa2 0.979 2.00 0.5 0.40", "86 In2Ga2 0.999 1.54 0.7 0.16", "88 In3 1.018 1.62 0.9 0.64", "89 In4Ga 1.014 1.50 0.5 1.03", "90 In3 0.993 1.82 0.4 0.47", "91 In3Ga 0.973 2.21 0.8 0.32", "92 In2Ga2 1.027 1.58 0.9 1.22", "93 In4 1.022 1.66 1.5 0.56", "94 In4 1.026 1.62 0.6 1.10", "95 In2Ga 1.006 1.54 1.0 0.84", "96 In4 1.020 1.53 0.8 0.71", "97 In2Ga2 1.010 1.65 0.7 1.24", "98 In3 1.023 1.57 0.3 0.39", "99 In2Ga 0.984 1.89 0.7 0.12", "100 In3Ga 0.991 1.92 0.6 0.86", "101 In3Ga 0.971 2.38 0.8 0.26", "103 In3Ga 1.043 1.48 0.3 1.17", "104 In3Ga 0.996 1.68 0.4 1.04", "105 In3 0.984 1.83 1.3 0.36", "106 InGa2 1.008 1.64 0.5 0.54", "107 In3Ga 1.044 1.52 0.4 0.62", "108 InGa2 0.982 1.87 0.3 0.29", "110 In3Ga 1.024 1.53 0.5 0.63", "111 In3Ga 0.970 2.11 0.3 0.52", "112 In4 0.981 1.87 1.3 0.30", "113 In3Ga 1.068 1.42 0.6 1.31", "114 In3 0.974 2.26 0.2 0.32", "115 InGa2 0.989 1.80 0.4 0.37", "116 In4 0.977 2.11 0.4 1.09", "117 In4 0.977 1.92 1.1 0.67", "118 In2Ga 0.992 1.71 0.3 0.21", "119 In3Ga 1.009 1.60 0.5 0.75", "120 In3Ga 0.999 1.66 0.8 0.69", "121 In4 1.024 1.61 0.6 1.10", "122 In3Ga 1.004 1.65 0.4 1.50", "123 In2Ga 1.029 1.57 0.8 0.60", "124 In3Ga 0.999 1.66 1.2 0.39", "125 In4 0.974 2.05 0.4 0.21", "126 In2Ga 0.978 2.24 0.2 0.57", "127 In3 0.988 2.00 1.2 0.50", "128 In4 0.980 1.98 1.4 0.08", "129 In2Ga 0.988 1.68 0.8 0.18", "130 In2Ga 0.978 2.09 0.2 0.33", "131 In3Ga 0.981 2.29 0.5 1.11", "132 In3Ga 0.995 1.75 0.4 1.16", "133 In2Ga 0.973 2.60 0.8 0.39", "134 In3Ga 0.980 2.18 0.7 0.44", "135 In3 0.988 1.86 0.3 0.26", "136 In2Ga 0.970 2.12 0.3 0.06", "137 In3 0.987 1.91 0.5 0.65", "138 In4 1.003 1.66 0.5 0.26", "139 Ga3 0.981 2.07 0.4 1.13", "140 In4 1.018 1.51 0.4 0.83", "142 In4 0.975 2.18 0.7 0.71", "143 In2Ga 1.002 1.73 0.4 0.58", "144 InGa2 1.031 1.53 0.6 0.74", "145 In4 0.997 1.58 0.3 0.44", "146 In4 0.993 1.73 1.3 0.00", "147 In3Ga 0.981 1.87 0.6 0.98", "148 In2Ga 0.976 2.22 0.2 0.30", "149 In4 0.973 2.23 0.4 0.77", "150 In4 0.988 1.88 0.7 0.86", "151 In2Ga 0.981 1.87 0.4 0.02", "152 InGa2 0.986 1.78 0.2 0.24", "153 In2Ga 0.986 1.88 0.8 0.93", "154 In3Ga 1.034 1.57 1.4 0.37", "155 In4 1.006 1.61 0.3 1.15", "156 In2Ga 0.996 1.75 0.6 0.38", "157 In2Ga 0.989 1.84 0.6 0.96", "158 In3Ga 1.013 1.66 0.5 0.78", "159 In3Ga 1.009 1.77 0.8 0.98", "160 In4 1.004 1.61 1.1 0.56", "161 InGa2 0.978 2.44 0.3 1.07", "162 In2Ga 0.973 2.30 0.3 0.98", "163 In3 0.999 1.66 1.3 0.63", "164 InGa2 0.971 2.27 0.3 0.32", "165 In3Ga 1.023 1.48 0.6 0.73", "166 In3 1.012 1.57 0.7 0.37", "167 In4 1.026 1.58 0.8 1.11", "168 In3Ga 0.982 1.81 0.5 0.17", "169 In3 0.991 1.84 0.2 0.08", "170 In3 0.987 1.79 0.3 0.28", "171 In3 0.987 1.79 0.4 0.19", "172 In3 1.000 1.65 0.3 0.16", "173 In3Ga 0.996 1.55 0.5 1.06", "174 In2Ga2 1.003 1.66 0.3 1.22", "175 In2Ga 0.989 1.78 0.8 0.49", "176 In2Ga 0.969 2.11 0.9 0.23", "177 In4 0.977 1.92 1.3 0.65", "178 In2Ga 0.983 1.87 0.9 0.37", "179 In4 0.984 1.69 0.6 0.46"], "mean_eV": 0.62, "standard_deviation_eV": 0.35, "mean_by_metals_eV": {"In3": "0.42 at 17 sites", "In2Ga": "0.45 at 22 sites", "InGa2": "0.50 at 8 sites", "In4": "0.68 at 25 sites", "In3Ga": "0.78 at 25 sites", "In2Ga2": "1.00 at 5 sites"}}, "O_on_which_no_minimum_was_kept": {"InGa2": 1, "In4": 1, "In2Ga": 1, "In3Ga": 1}, "cell's_gap_eV": {"r²SCAN": 1.29, "HSE06": 2.25, "DD-PBE0": 2.99, "HISS": 3.19, "HSE06, relaxed": 2.3}, "lowest_at_charge_+1": [{"site": "O 146 (In4)", "its_metals_in_the_perfect_film_(and_how_many_O_each_has)": "In at 2.12 Å (6 O), In at 2.17 Å (5 O), In at 2.21 Å (6 O), In at 2.40 Å (6 O)", "hydrogen_is": "a hydroxyl", "hydrogen": [{"nearest_O_Å": 0.993, "next_O_Å": 1.72, "between_those_O_Å": 2.69, "nearest_O's_metals": "In at 2.12 Å (6 O), In at 2.38 Å (6 O), In at 2.51 Å (6 O)", "Bader_charge_e": 0.61}], "H's_wavenumbers_cm⁻¹": [3126, 1092, 1021], "film's_change": {"furthest_move": "O by 1.30 Å", "move_over_0.5_Å": "10 O and 5 In", "bonds_broken": "9 In–O", "bonds_made": "6 In–O and 1 Ga–O"}, "formation_energy_eV": {"r²SCAN": -1.34}, "notes": ["Here or in a minimum beside it the film itself has relaxed for good, for which 0.10 eV, from the search, was added to every method's energy."]}, {"site": "O 151 (In2Ga)", "its_metals_in_the_perfect_film_(and_how_many_O_each_has)": "Ga at 1.93 Å (5 O), In at 2.08 Å (6 O), In at 2.14 Å (5 O)", "hydrogen_is": "a hydroxyl", "hydrogen": [{"nearest_O_Å": 0.981, "next_O_Å": 1.87, "between_those_O_Å": 2.57, "nearest_O's_metals": "Ga at 2.15 Å (6 O), In at 2.18 Å (6 O), In at 2.33 Å (5 O)", "Bader_charge_e": 0.59}], "H's_wavenumbers_cm⁻¹": [3460, 1010, 871], "film's_change": {"furthest_move": "In by 0.38 Å"}, "atoms_within_3.5_Å_xyz": "H 0.00 0.00 0.00; O 0.57 0.76 -0.24; O -1.50 0.09 1.12; In -1.32 1.99 0.34; In 1.45 1.32 1.67; Ga 2.28 -0.08 -1.25; O 1.44 -1.97 -0.93; O 2.83 -0.36 0.60; O 1.01 -0.01 -2.75; In 1.69 -2.08 1.23; O -1.78 -2.03 -1.39; O 0.91 -0.24 2.91; O -2.39 0.68 -1.83; In -3.00 -0.90 0.24; O -0.24 -2.47 1.96; In -0.02 -2.05 -2.55; In -0.52 1.54 -2.85; In -1.23 -0.95 3.05; O -0.17 2.63 2.20; O -0.71 3.17 -1.25", "formation_energy_eV": {"r²SCAN": -1.31, "DD-PBE0": -0.88, "HISS": -0.84, "HSE06, relaxed": -1.17}}, {"site": "O 128 (In4)", "its_metals_in_the_perfect_film_(and_how_many_O_each_has)": "In at 2.14 Å (5 O), In at 2.17 Å (6 O), In at 2.26 Å (6 O), In at 2.40 Å (6 O)", "hydrogen_is": "a hydroxyl", "hydrogen": [{"nearest_O_Å": 0.979, "next_O_Å": 1.98, "between_those_O_Å": 2.95, "nearest_O's_metals": "In at 2.16 Å (5 O), In at 2.36 Å (7 O), In at 2.47 Å (6 O)", "Bader_charge_e": 0.6}], "H's_wavenumbers_cm⁻¹": [3469, 1003, 805], "film's_change": {"furthest_move": "In by 1.42 Å", "move_over_0.5_Å": "1 In and 2 O", "bonds_broken": "2 In–O and 1 Ga–O", "bonds_made": "2 In–O and 1 Ga–O"}, "atoms_within_3.5_Å_xyz": "H 0.00 0.00 0.00; O 0.02 -0.73 0.66; O -0.31 1.61 -1.11; O 0.61 -1.30 -2.12; In -1.03 -0.21 2.47; In -0.32 -2.57 -0.78; In 0.33 2.68 0.59; O -2.10 -1.25 -1.52; In -0.85 0.01 -2.79; In 2.29 -1.53 1.15; O -0.52 1.90 2.32; O 2.56 1.90 -0.74; O 2.89 0.37 1.65; In -3.40 -0.32 -0.23; O -2.95 0.25 1.73", "formation_energy_eV": {"HSE06": -1.29, "DD-PBE0": -0.98, "HISS": -1.1, "HSE06, relaxed": -1.24}, "notes": ["This site came from another search of the cell, and was added once this one had ended. No hop from it or form at −1 about it was tried here, so the long-range barrier and D hold only once it's in equilibrium with the other sites. The lowest way out of it that a search at a single site found was 0.74 eV high in r²SCAN."]}], "lowest_H⁻_at_charge_−1,_from_159_starts": [{"hydrogen_is": "H on metal", "hydrogen": [{"nearest_O_Å": 2.518, "its_metals": "In at 1.82 Å (4 O), In at 2.21 Å (5 O)", "Bader_charge_e": -0.45}], "H's_wavenumbers_cm⁻¹": [1468, 789, 743], "film's_change": {"furthest_move": "O by 0.96 Å", "move_over_0.5_Å": "3 O, 1 In and 1 Ga", "bonds_broken": "2 In–O and 2 Ga–O", "bonds_made": "3 In–O"}, "formation_energy_eV": {"r²SCAN": 1.27, "HSE06": 1.01, "DD-PBE0": 0.68, "HISS": 0.46, "HSE06, relaxed": 0.96}}, {"hydrogen_is": "H on metal", "hydrogen": [{"nearest_O_Å": 2.49, "its_metals": "In at 1.83 Å (4 O), In at 2.17 Å (5 O)", "Bader_charge_e": -0.45}], "H's_wavenumbers_cm⁻¹": [1445, 819, 754], "film's_change": {"furthest_move": "O by 0.83 Å", "move_over_0.5_Å": "2 O and 1 In", "bonds_broken": "1 In–O and 1 Ga–O", "bonds_made": "2 In–O"}, "atoms_within_3.5_Å_xyz": "H 0.00 0.00 0.00; In -0.47 1.27 1.23; In 0.36 -1.88 1.03; O 2.19 -0.84 0.85; Ga 2.39 -0.32 -0.90; O -1.08 -2.42 -0.59; O -1.45 -1.21 1.98; O -2.45 1.15 0.44; O 1.94 1.35 -1.61; O 1.46 -1.29 -2.19; O 0.73 0.65 2.85; O 0.47 2.96 0.46; O -1.28 0.36 -2.89; In 0.73 0.63 -3.16; In -3.22 -0.80 0.86; In -2.00 -1.57 -2.31", "formation_energy_eV": {"r²SCAN": 1.33, "HSE06": 1.06, "DD-PBE0": 0.72, "HISS": 0.51, "HSE06, relaxed": 0.95}}], "level_(+1/−1)_with_H⁻_alone_at_−1,_from_the_conduction_edge_eV": {"r²SCAN": 1.31, "HSE06": 1.15, "DD-PBE0": 0.83, "HISS": 0.78, "HSE06, relaxed": 1.1}, "methods_agree_on_its_sign": true, "lowest_hydroxyls_beside_two_trapped_electrons_at_charge_−1,_from_386_starts": [{"hydrogen_is": "a hydroxyl", "hydrogen": [{"nearest_O_Å": 0.994, "next_O_Å": 1.68, "between_those_O_Å": 2.66, "nearest_O's_metals": "In at 2.18 Å (6 O), In at 2.23 Å (6 O), In at 2.30 Å (5 O)", "Bader_charge_e": 0.61}], "trapped_electrons": {"of_the_highest_filled_level": "In with 4 O has 19% (and gains 0.59 e), In with 5 O has 10% (and gains 0.31 e)", "closest_of_those_metals": "In–In at 2.80 Å, against 3.08 in the perfect film"}, "H's_wavenumbers_cm⁻¹": [3110, 1106, 994], "film's_change": {"furthest_move": "O by 1.26 Å", "move_over_0.5_Å": "2 O and 1 In", "bonds_broken": "3 In–O", "bonds_made": "4 In–O"}, "atoms_within_3.5_Å_xyz": "H 0.00 0.00 0.00; O 0.82 -0.54 0.12; O -1.25 1.04 -0.41; O -1.43 -1.55 1.17; In 1.82 0.24 1.96; In -0.02 -2.69 0.07; In -0.66 0.68 -2.53; In 2.62 0.16 -0.90; In -0.78 2.53 1.14; In -2.85 -0.10 0.65; O 1.28 1.38 -2.26; O 2.40 1.80 0.42; O 0.46 1.61 2.78", "formation_energy_eV": {"r²SCAN": 0.75, "HSE06": 0.61, "DD-PBE0": 0.32, "HISS": 0.46, "HSE06, relaxed": 0.52}, "notes": ["Here, in r²SCAN and HSE06, the highest filled level lies over the conduction edge or within 0.3 eV of it, so in a larger cell the band may take its electrons.", "It came from the search at a single site, whose runs are in that one's record."]}, {"hydrogen_is": "a hydroxyl", "hydrogen": [{"nearest_O_Å": 0.972, "next_O_Å": 2.18, "between_those_O_Å": 2.99, "nearest_O's_metals": "In at 2.29 Å (5 O), In at 2.39 Å (6 O), In at 2.40 Å (6 O)", "Bader_charge_e": 0.57}], "trapped_electrons": {"of_the_highest_filled_level": "In with 3 O has 24% (and gains 0.72 e), In with 4 O has 13% (and gains 0.37 e)", "closest_of_those_metals": "In–In at 2.80 Å, against 3.59 in the perfect film"}, "H's_wavenumbers_cm⁻¹": [3628, 979, 620], "film's_change": {"furthest_move": "O by 1.78 Å", "move_over_0.5_Å": "10 O, 3 In and 2 Ga", "bonds_broken": "9 In–O and 3 Ga–O", "bonds_made": "7 In–O and 2 Ga–O"}, "formation_energy_eV": {"r²SCAN": 0.95, "HSE06": 0.67, "DD-PBE0": 0.35, "HISS": 0.23, "HSE06, relaxed": 0.67}, "notes": ["The film doesn't go back once this form is undone, but in r²SCAN stays 0.29 eV over where it began, which could hide a gain of its own."]}, {"hydrogen_is": "a hydroxyl", "hydrogen": [{"nearest_O_Å": 0.971, "next_O_Å": 2.6, "between_those_O_Å": 3.06, "nearest_O's_metals": "In at 2.24 Å (5 O), In at 2.30 Å (6 O), In at 2.40 Å (4 O)", "Bader_charge_e": 0.56}], "trapped_electrons": {"of_the_highest_filled_level": "In with 4 O has 20% (and gains 0.61 e), Ga with 3 O has 16% (and gains 0.52 e)", "closest_of_those_metals": "In–Ga at 2.67 Å, against 3.37 in the perfect film"}, "H's_wavenumbers_cm⁻¹": [3678, 923, 689], "film's_change": {"furthest_move": "O by 2.22 Å", "move_over_0.5_Å": "3 O", "bonds_broken": "1 Ga–O", "bonds_made": "2 In–O"}, "atoms_within_3.5_Å_xyz": "H 0.00 0.00 0.00; O -0.09 -0.93 -0.25; O -2.20 0.77 1.16; O 2.05 -1.01 1.28; In 0.10 -1.89 1.83; In 2.00 -1.58 -0.72; In -0.95 -0.47 -2.45; O 1.89 1.66 -1.07; O 0.40 2.23 1.78; Ga 1.07 1.27 -2.66; O -2.80 -0.07 -1.51; Ga -2.82 1.44 -0.42; In 1.97 0.87 2.46", "formation_energy_eV": {"r²SCAN": 1.19, "HSE06": 1.19, "DD-PBE0": 0.87, "HISS": 1.07, "HSE06, relaxed": 1.13}}, {"hydrogen_is": "a hydroxyl", "hydrogen": [{"nearest_O_Å": 0.986, "next_O_Å": 1.82, "between_those_O_Å": 2.8, "nearest_O's_metals": "Ga at 1.95 Å (5 O), In at 2.10 Å (5 O)", "Bader_charge_e": 0.6}], "trapped_electrons": {"of_the_highest_filled_level": "In with 5 O has 22% (and gains 0.67 e), In with 5 O has 12% (and gains 0.34 e)", "closest_of_those_metals": "In–In at 2.99 Å, against 3.51 in the perfect film"}, "H's_wavenumbers_cm⁻¹": [3284, 1272, 788], "film's_change": {"furthest_move": "O by 2.07 Å", "move_over_0.5_Å": "4 O", "bonds_broken": "3 In–O and 1 Ga–O", "bonds_made": "3 In–O"}, "formation_energy_eV": {"r²SCAN": 1.22, "HSE06": 0.96, "DD-PBE0": 0.65, "HISS": 0.64, "HSE06, relaxed": 0.89}, "notes": ["Here, in r²SCAN and HSE06, the highest filled level lies over the conduction edge or within 0.3 eV of it, so in a larger cell the band may take its electrons.", "The film doesn't go back once this form is undone, but in r²SCAN stays 1.27 eV over where it began, which could hide a gain of its own."]}], "that_level_with_the_lower_of_H⁻_and_a_hydroxyl_beside_two_trapped_electrons_eV": {"r²SCAN": 1.04, "HSE06": 0.95, "DD-PBE0": 0.65, "HISS": 0.66, "HSE06, relaxed": 0.88}, "methods_agree_on_that_one's_sign": true, "note_on_it": "In r²SCAN and HSE06 it rests on a shallow trap, whose electrons the band may take in a larger cell.", "notes": ["The defect was undone at 79 minima of charge +1, and gains of up to 0.10 eV were added back at 12 of all 366."], "run_times": ["rough r²SCAN relaxations of a search, in our DFT code, 55 runs (181 atoms): 204 to 676 s each on 8 vCPUs (AMD EPYC, Intel Xeon).", "rough r²SCAN relaxations of a search, in our DFT code, 28 runs (180 to 181 atoms): 8 to 57 s each on one H200.", "r²SCAN single points at the search's sites, with the search for lower states, in our DFT code, 5 runs (181 atoms): 35 to 106 s each on one H200.", "r²SCAN single points at the search's sites, with the search for lower states, in our DFT code, 2 runs (181 atoms): 10 to 13 s each on one H100.", "rough r²SCAN relaxations of a search, in our DFT code (181 atoms): 12 s on one H100.", "r²SCAN relaxation and single point, in our DFT code, 9 runs (180 to 181 atoms): 12 to 24 s each on one H200.", "single points in HSE06, DD-PBE0, HISS, with the search for lower states, in our DFT code, 20 runs (180 to 181 atoms): 38 to 63 s each on one H200.", "HSE06 relaxation and single point, in our DFT code, 9 runs (180 to 181 atoms): 21 to 28 s each on one H200.", "single points in r²SCAN, HSE06, DD-PBE0, HISS, with the search for lower states, in our DFT code (180 atoms): 150 s on one H200.", "single points in HSE06, with the search for lower states, in our DFT code (180 atoms): 41 s on one H200.", "the whole cell's rough r²SCAN force constants, by finite differences, in our DFT code, 17 runs (181 atoms): 137 to 185 s each on one H200.", "r²SCAN saddle search and single point, in our DFT code, 11 runs (181 atoms): 13 to 19 s each on one H200.", "HSE06 saddle search and single point, in our DFT code, 11 runs (181 atoms): 31 to 44 s each on one H200.", "the molecule H₂ in each method, in our DFT code (2 atoms): 44 s on one H200.", "r²SCAN relaxation and single point, in our DFT code, 6 runs (180 to 181 atoms): 167 to 550 s each on 8 vCPUs (AMD EPYC, Intel Xeon).", "single points in HSE06, DD-PBE0, HISS, with the search for lower states, in our DFT code, 4 runs (180 to 181 atoms): 42 to 80 s each on one H100.", "HSE06 relaxation and single point, in our DFT code, 3 runs (181 atoms): 24 to 31 s each on one H100.", "the whole cell's rough r²SCAN force constants, by finite differences, in our DFT code, 2 runs (181 atoms): 176 to 239 s each on one H100.", "r²SCAN relaxation and single point, in our DFT code, 2 runs (180 to 181 atoms): 18 to 19 s each on one H100.", "r²SCAN force constants by finite differences, in our DFT code, 8 runs (181 atoms): 11 to 20 s each on one H200.", "r²SCAN force constants by finite differences, in our DFT code, 4 runs (181 atoms): 329 to 607 s each on 8 vCPUs (AMD EPYC, Intel Xeon).", "r²SCAN force constants by finite differences, in our DFT code (181 atoms): 18 s on one H100.", "rough r²SCAN relaxations of a search, in our DFT code, 102 runs (180 to 181 atoms): 182 to 3,285 s each on 4 vCPUs (AMD EPYC, Intel Xeon).", "single points in HSE06, DD-PBE0, HISS, with the search for lower states, in our DFT code, 2 runs (181 atoms): 1,647 to 1,703 s each on 16 vCPUs (AMD EPYC 9755).", "HSE06 relaxation and single point, in our DFT code, 2 runs (181 atoms): 954 to 975 s each on 16 vCPUs (AMD EPYC 9755)."]}